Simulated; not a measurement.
{"formula": "ZrF4·3H2O", "space_group": "P-1", "property": "relaxed structure and formation energy", "method": {"name": "r²SCAN+rVV10", "program": "dft", "known_error": "On molecular and organic crystals with hydrogen in our tests, none with a Hubbard U, it put 14 formation energies 0.1 eV per atom below their measured enthalpies, and made volumes 5% too small, on average. Its competing phases and elements may have used any of our builds. Put on one zero, their energies agreed within 0.13 meV per atom in nine of ten, but about one magnetic run in fifty ended in another state."}, "notes": ["The hull is built from a list of measured and predicted phases of these elements, in the same method. Most of those were relaxed by a learned potential and then loosely by DFT, which in a few left the potential's cell as it was.", "In our tests the cohesive energies of 22 transition metals missed by 0.4 eV per atom on average, and a compound carries its elements' errors in proportion.", "The formation energy leaves out zero-point energy, which matters with so much hydrogen.", "The cohesive energy is relative to free atoms, and not to free molecules.", "A label such as O1 counts that element's sites, in the structure's order.", "Another structure of this formula may hold other molecules, as an isomer does, and then isn't a form of the same compound.", "In a crystal of molecules, the gap in r²SCAN+rVV10 was typically 35 to 45% narrower than by G₀W₀ in our tests."], "values": {"formation_energy_eV_per_atom": -2.16, "energy_above_hull_meV_per_atom": 0, "cohesive_energy_eV_per_atom": 4.45, "band_gap_eV": 6.18, "gap_is_direct": false, "least_direct_gap_eV": 6.24, "density_g_per_cm3": 2.94, "volume_Å3_per_atom": 8.91, "magnetic_order": "none", "dimensions_of_bonding": 0, "is_polar": false, "nearest_neighbours_Å": {"O–H": 0.97, "H–F": 1.56, "Zr–F": 2.01}, "neighbours": {"Zr": "5 F at 2.01 to 2.22 Å and 3 O (1 at 2.23, 1 at 2.24 and 1 at 2.31 Å)", "O1, O2 and O3": "2 H at 0.97 to 0.99 Å (106 to 111° apart) and 1 Zr at 2.23 to 2.31 Å", "H1, H2, H3, H4 and H5": "1 O at 0.97 to 0.99 Å, facing 1 F at 1.56 to 1.72 Å (O–H···F 170 to 176°)", "H6": "1 O at 0.98 Å, facing 1 O at 1.74 Å (O–H···O 167°)", "F1, F2 and F4": "1 H at 1.56 to 1.64 Å (bonded to another atom) and 1 Zr at 2.01 to 2.06 Å", "F3": "1 H at 1.72 Å (bonded to another atom) and 2 Zr at 2.13 and 2.22 Å (Zr–F–Zr 114°)"}, "shortest_distances_of_other_pairs_Å": {"Zr–Zr": 3.64}, "lowest_mixture_of_other_formulas": [{"formula": "H2O", "space_group": "R-3", "share_of_atoms": 0.643, "formation_energy_eV_per_atom": -1.067, "structure_is_from": "the Materials Project"}, {"formula": "ZrF4", "space_group": "P2_1/c", "share_of_atoms": 0.357, "formation_energy_eV_per_atom": -4.088, "structure_is_from": "the Materials Project"}], "energy_above_that_mixture_meV_per_atom": -14}, "measured": ["Measured at an unlisted temperature: a = 5.948 Å, b = 6.638 Å, c = 7.572 Å, α = 75.94°, β = 74.94° and γ = 66.93° (Gabela et al., Acta Crystallographica B 33, 3733, 1977; COD 2106316). The relaxed volume is 4.8% smaller. In the measured cell, the relaxed fractional coordinates put every atom but H within 0.17 Å of its measured place, and every H within 0.27 Å. A measured place of H is often rough, above all where it was found with X-rays, which hardly see H and put it too near the atom that it is bonded to.", "Measured: density 2.792 g/cm³ (single crystal).", "Measured on ZrF4(H2O)3 (phase not stated): formation enthalpy -2819.8 kJ/mol (298 K).", "Measured on ZrF4(H2O)3 (phase not stated): formation enthalpy -674.6 kcal/mol (solution calorimetry).", "Measured on ZrF4(H2O)3 (phase not stated): formation enthalpy -674.6 kcal/mol, or -2.09 eV/atom (solution calorimetry).", "Measured: volume 9.37 Å³/atom (diffraction)."], "structure": {"cell": {"a": 5.794, "b": 6.538, "c": 7.552, "alpha": 75.69, "beta": 75.8, "gamma": 65.88}, "sites": [["Zr", "2i", 0.1127, 0.1511, 0.2817], ["O", "2i", 0.2247, 0.7008, 0.8815], ["O", "2i", 0.316, 0.3475, 0.3372], ["O", "2i", 0.4735, 0.076, 0.7368], ["H", "2i", 0.2003, 0.7836, 0.9827], ["H", "2i", 0.2414, 0.5442, 0.9416], ["H", "2i", 0.2593, 0.4425, 0.4338], ["H", "2i", 0.3491, 0.0674, 0.6752], ["H", "2i", 0.3848, 0.1631, 0.8382], ["H", "2i", 0.4889, 0.3351, 0.2725], ["F", "2i", 0.16, 0.5863, 0.605], ["F", "2i", 0.1618, 0.8996, 0.1504], ["F", "2i", 0.1695, 1.0039, 0.5607], ["F", "2i", 0.2488, 0.2922, 0.0234]], "relaxed_in": "r²SCAN+rVV10", "before_relaxation": {"source": "a measured one from the Crystallography Open Database", "space_group": "P-1", "cell": {"a": 5.948, "b": 6.638, "c": 7.572, "alpha": 75.94, "beta": 74.94, "gamma": 66.93}, "sites": [["Zr", "2i", 0.1158, 0.1482, 0.2833], ["O", "2i", 0.2105, 0.7074, 0.8785], ["O", "2i", 0.3277, 0.3272, 0.3544], ["O", "2i", 0.478, 0.0704, 0.7436], ["H", "2i", 0.206, 0.767, 0.972], ["H", "2i", 0.223, 0.567, 0.931], ["H", "2i", 0.243, 0.45, 0.417], ["H", "2i", 0.367, 0.05, 0.683], ["H", "2i", 0.37, 0.183, 0.835], ["H", "2i", 0.46, 0.333, 0.306], ["F", "2i", 0.1379, 0.5897, 0.6073], ["F", "2i", 0.1601, 0.9041, 0.1521], ["F", "2i", 0.1701, 0.995, 0.5566], ["F", "2i", 0.2524, 0.2956, 0.0331]]}}, "notes_on_the_results": {"notes": ["DFT reaches this structure both by itself and after a learned potential has taken the relaxation's first steps. No distortion of lower symmetry was looked for, except any that an order of spins or orbitals brings, so the crystal may be unstable against one.", "Through its 3 O and 5 F, Zr shares an edge with 1 Zr.", "The strongest bonds, judged by their lengths, form separate Zr₂O₆H₁₂F₈ groups, and the shortest contact between those is H–F at 1.56 Å. Between atoms other than H it is O–F at 2.55 Å.", "The formation energy is relative to ω-Zr (lower in r²SCAN+rVV10 than its usual form), O₂ molecules, H₂ molecules and F₂ molecules.", "Another structure of this formula, one from the Materials Project in space group P2_1/c, lies 3 meV per atom above the crystal, which counts as a tie, and its volume is about 3% larger.", "No moments survive from a start with parallel spins.", "The band gap is indirect, from the zone-boundary point k = (0.5, 0.5, 0.5) to the zone-boundary point k = (0, 0.5, 0). The least direct gap lies at a point near k = (0.27, 0.38, 0.17). Here k is in the reciprocal axes of the conventional cell."]}, "run_times": {"relaxation_and_ground_state": ["The learned potential PET-MAD, first guess at the structure, which DFT may not use (28 atoms): 17 s on 4 vCPUs (AMD EPYC).", "r²SCAN+rVV10 single point, 2 runs (28 atoms, 48 k-points, spin-polarised): 6 to 14 s each on 16 vCPUs (AMD EPYC).", "r²SCAN+rVV10 relaxation, 4 runs (28 atoms): from 7 s (36 k-points, 3 steps) to 18 s (48 k-points, 10 steps) on 16 vCPUs (AMD EPYC), summing to 54 s.", "r²SCAN+rVV10 single point with band energies, 2 runs (28 atoms, 48 k-points): 9 s (bands at 156 k-points) and 13 s (bands at 44 k-points) on 16 vCPUs (AMD EPYC).", "Together these used 27 vCPU-minutes."]}}